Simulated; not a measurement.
{"formula": "BiRuSbO6", "space_group": "P-31c", "property": "lattice thermal conductivity", "of": {"temperature_K": 300}, "method": {"name": "harmonic phonons by finite displacements in r²SCAN", "program": "The DFT code for the forces and phonopy 4.13 for the interpolation, with our own scripts for the force constants and sums"}, "notes": ["The vibrations are calculated without spin–orbit coupling, which can shift them with such heavy atoms.", "The remaining notes are on the crystal's structure and ground state.", "The ground state's two gaps alone don't show whether spin–orbit coupling has inverted the bands.", "With spin–orbit coupling a gap in r²SCAN is usually too narrow, unless the bands are inverted, so it needn't be nearer the real one than the gap without.", "The magnetic orders were compared without spin–orbit coupling, which is strong on Ru, and can change which is lowest.", "r²SCAN can choose the wrong magnetic order, or give one to a crystal that really has none."], "caution": "Some of these results are doubtful; see the notes after them.", "structure": {"cell": {"a": 5.279, "c": 9.874}, "sites": [["Bi", "2b", 0, 0, 0], ["Ru", "2c", "1/3", "2/3", 0.25], ["Sb", "2d", "2/3", "1/3", 0.25], ["O", "12i", 0.0002, 0.3682, 0.1401]], "relaxed_in": "r²SCAN", "starting_structure": "a calculated one from the Alexandria database"}, "values": {"conductivity_W_per_m_K": null}, "ground_state": {"method": "r²SCAN", "program": "dft", "energy_above_hull_meV_per_atom": 69, "magnetic_order": "antiferromagnetic"}, "notes_on_the_results": {"notes": ["No conductivity was calculated, since the Boltzmann equation needs every phonon to be real.", "Harmonic force constants are symmetric, but those from this crystal's frozen waves depart from that by up to 0.8 eV/Å², where under 0.01 is usual. So the waves' forces are unsound, perhaps because the electrons didn't keep one state as the atoms moved, and they don't show whether the crystal would distort. None of the spectrum's numbers counts as a value.", "With so small a gap the electrons are smeared by 0.15 eV, as a metal's are, which can put some of them across it.", "There are imaginary modes at 4 of the 4 wavevectors that were calculated. The lowest calculated mode is 825i cm⁻¹ at M. It has 85% of its kinetic energy on O, and moves the atoms mostly perpendicular to c. O moves furthest.", "In a magnet with a gap, an imaginary mode of over half the spectrum's highest frequency may mean that the electrons' calculated state is itself unstable, or nearly so, to another order of charges or orbitals. Its size may then be far off, and it needn't show that the real crystal distorts.", "The remaining notes are on the crystal's structure and ground state.", "Without a U, the gap in r²SCAN of a compound with moments on an open d shell can be several times too narrow."], "on_the_method": {"known_error": "This calculation's forces are unsound, so the errors that the method had in our tests don't apply to it."}}, "run_times": {"this_property": ["r²SCAN single point, 48 runs (spin-polarised): from 27 s (18 atoms, 192 k-points) to 4.5 min (36 atoms, 96 k-points) on 16 vCPUs (AMD EPYC), summing to 2.1 h.", "phonopy, phonon spectrum and thermal properties from given force constants (18 atoms): 2 s on 4 vCPUs (AMD EPYC).", "phonopy, phonon density of states from given force constants (18 atoms): 2 s on 4 vCPUs (AMD EPYC).", "Together these used 33 vCPU-hours."]}}